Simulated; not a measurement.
{"formula": "Al2O3", "space_group": "Pna2_1", "property": "lattice thermal conductivity", "of": {"temperature_K": 600}, "method": {"name": "the phonons' Boltzmann equation with three-phonon, four-phonon and isotope scattering, and wave-like tunnelling between branches, on forces from r²SCAN", "program": "The DFT code, phono3py 4.13 and FourPhonon 1.3, with our own scripts for the force constants", "known_error": "In our test of r²SCAN near 300 K on 44 crystals that are bonded in three dimensions, it lay typically 13% above single crystals' measured values and 50% above polycrystals', and one in ten was off by a factor of 2."}, "notes": ["The conductivity is a mean over directions, for the perfect lattice as it is at 0 K, whether or not that survives to this temperature.", "The force constants were fitted to the forces in 70 randomly displaced supercells, with Born charges found by perturbation theory with r²SCAN.", "The strongest bonds set the cubic forces' share, which says little of a loosely held atom.", "The carriers' medians are weighted by the heat that each mode carries, and that of the free path needn't be the product of the other two. These medians follow whichever modes still carry the heat, so more scattering can raise them.", "Branches are counted from the lowest at each wavevector.", "The phonons' mesh has 105 wavevectors, and a listed mode's share of the heat is that of all its equivalent wavevectors together. The modes nearest Γ also stand for the longer waves that the mesh misses, so their shares, and those of the lowest frequencies, depend on the mesh. The four-phonon rates are sampled at random, so the lifetime and share of a mode that is scattered mostly that way can be far off.", "Tunnelling between branches is in the conductivity, and is left out of the shares of the heat and of the medians.", "The grains' walls are taken to scatter every phonon. The values by axis within one grain have the bulk crystal's tunnelling.", "An element's sites are numbered in the order in which the structure lists them.", "Wavevectors q are in the reciprocal axes of the conventional cell.", "The remaining notes are on the crystal's structure and ground state.", "A real form can lie above another if it is made at high pressure or temperature. DFT can also misrank two forms, as r²SCAN puts rutile above anatase, and hcp Co above bcc.", "The gap in r²SCAN is typically 20 to 30% too narrow, by our tests."], "values": {"conductivity_W_per_m_K": 4.9, "conductivity_by_axis_W_per_m_K": {"a": 5.9, "b": 4.7, "c": 4.2}, "isotopically_pure_conductivity_W_per_m_K": 5.0, "conductivity_in_100_nm_grains_W_per_m_K": 4.4, "conductivity_by_axis_within_one_100_nm_grain_W_per_m_K": {"a": 5.4, "b": 4.2, "c": 3.8}, "frequency_below_which_heat_is_carried_in_100_nm_grains_cm-1": {"50%": 123, "90%": 426}, "percent_of_heat_by_the_lowest_three_branches_in_100_nm_grains": 58, "lattice_thermal_diffusivity_mm2_per_s": 1.2, "isochoric_heat_capacity_MJ_per_m3_K": 4.05, "heat_carriers": {"median_free_path_nm": 13, "median_speed_km_per_s": 5.1, "median_lifetime_ps": 2.2, "percent_of_heat_capacity_that_carries_half_the_heat": 0.54}, "frequency_below_which_heat_is_carried_cm-1": {"50%": 110, "90%": 393}, "percent_of_heat_by_frequency_cm-1": {"0 to 100": 38, "100 to 200": 36, "200 to 300": 10, "300 to 400": 6, "400 to 500": 4, "500 to 600": 2, "over 600": 3}, "percent_of_heat_by_branch": {"1": 21, "2": 29, "3": 13, "4": 3, "5": 6, "6": 1, "7 to 120": 26}, "modes_that_carry_the_most_heat": [{"branch": 2, "at": "q = (0, 1/5, 1/3)", "equivalent_wavevectors": 4, "frequency_cm-1": 83, "speed_km_per_s": 5.4, "lifetime_ps": 6.4, "percent_of_heat": 4.8}, {"branch": 2, "at": "q = (1/7, 1/5, 1/3)", "equivalent_wavevectors": 8, "frequency_cm-1": 102, "speed_km_per_s": 5.1, "lifetime_ps": 3.9, "percent_of_heat": 4.2}, {"branch": 3, "at": "q = (1/7, 0, 0)", "equivalent_wavevectors": 2, "frequency_cm-1": 102, "speed_km_per_s": 10, "lifetime_ps": 3.2, "percent_of_heat": 3.8}, {"branch": 3, "at": "q = (0, 1/5, 0)", "equivalent_wavevectors": 2, "frequency_cm-1": 78, "speed_km_per_s": 9.6, "lifetime_ps": 4.7, "percent_of_heat": 3.8}, {"branch": 2, "at": "q = (1/7, 0, 1/3)", "equivalent_wavevectors": 4, "frequency_cm-1": 93, "speed_km_per_s": 5.7, "lifetime_ps": 4.4, "percent_of_heat": 3.5}, {"branch": 3, "at": "q = (1/7, 1/5, 0)", "equivalent_wavevectors": 4, "frequency_cm-1": 129, "speed_km_per_s": 9.0, "lifetime_ps": 2.1, "percent_of_heat": 3.4}, {"branch": 2, "at": "q = (0, 1/5, 0)", "equivalent_wavevectors": 2, "frequency_cm-1": 49, "speed_km_per_s": 6.1, "lifetime_ps": 9.2, "percent_of_heat": 3.0}, {"branch": 2, "at": "q = (1/7, 0, 0)", "equivalent_wavevectors": 2, "frequency_cm-1": 59, "speed_km_per_s": 6.0, "lifetime_ps": 6.7, "percent_of_heat": 2.9}], "heat_capacity_weighted_anharmonic_linewidth_percent_of_frequency": 2.9, "cubic_forces_at_classical_thermal_displacements_percent_of_harmonic": 16, "four_phonon_percent_of_heat_carrying_phonons_scattering": 16, "tunnelling_percent_of_conductivity": 35}, "structure": {"cell": {"a": 4.837, "b": 8.312, "c": 8.937}, "sites": [["Al", "4a", 0.1732, 0.0305, 0], ["Al", "4a", 0.1837, 0.66, 0.0098], ["Al", "4a", 0.1861, 0.346, 0.7881], ["Al", "4a", 0.177, 0.3476, 0.2007], ["O", "4a", 0.0204, 0.8243, 0.1288], ["O", "4a", 0.0216, 0.4881, 0.6353], ["O", "4a", 0.0186, 0.1685, 0.1411], ["O", "4a", 0.1567, 0.6686, 0.3742], ["O", "4a", 0.157, 0.999, 0.4054], ["O", "4a", 0.1567, 0.3388, 0.3997]], "relaxed_in": "r²SCAN", "starting_structure": "a measured one from the Crystallography Open Database"}, "ground_state": {"method": "r²SCAN", "program": "dft", "energy_above_hull_meV_per_atom": 25, "magnetic_order": "none"}, "notes_on_the_results": {"notes": ["The conductivity would be 18% higher without four-phonon scattering, and unchanged in the relaxation-time approximation.", "Our own correction for the longest sound waves, which phono3py's mesh samples poorly, gives 12% of the conductivity.", "Tunnelling isn't calculated again for the mean values without four-phonon scattering, with one isotope of each element and in grains, but is held at 1.7 W/(m K).", "By the fitted force constants, the lowest optical mode at Γ is 137 cm⁻¹, moving the atoms mostly along a, with 53% of its kinetic energy on Al (16% on Al1 and 15% on Al2) and 47% on O (11% on O1); and the lowest mode of the waves that double the cell, at q = (0, 0, 1/2), is 88 cm⁻¹, moving the atoms mostly along a, with 54% of its kinetic energy on Al (14% on Al1 and 14% on Al4) and 46% on O.", "A separate calculation of its harmonic spectrum, by frozen waves, found no imaginary mode at its own wavevectors.", "The remaining notes are on the crystal's structure and ground state.", "The crystal lies 25 meV per atom above another structure of this formula, a measured one (COD 2300448) in space group R-3c."]}, "run_times": {"this_property": ["Drawing of randomly displaced supercells: 6 s on 4 vCPUs (Intel Xeon).", "r²SCAN single point, 74 runs: from 7 s (200 atoms, 1 k-point) to 39 s (200 atoms, 4 k-points) on 16 vCPUs, summing to 20 min.", "r²SCAN DFPT permittivity and Born charges with their ground state (40 atoms, 24 k-points, further k-points of its own for the field's response): 20 s on 16 vCPUs (AMD EPYC).", "phono3py and FourPhonon, phonon Boltzmann transport with three-phonon scattering and randomly sampled four-phonon processes, after a fit of force constants to given forces (40 atoms, 105 three-phonon q-points): 13 min on 16 vCPUs (AMD EPYC).", "Together these used 8.8 vCPU-hours."]}}